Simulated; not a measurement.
{"formula": "BaSnP2Se8", "space_group": "P-3", "property": "lattice thermal conductivity", "of": {"temperature_K": 600}, "method": {"name": "the phonons' Boltzmann equation with three-phonon, four-phonon and isotope scattering, and wave-like tunnelling between branches, on forces from r²SCAN+rVV10", "program": "The DFT code, phono3py 4.13 and FourPhonon 1.3, with our own scripts for the force constants", "known_error": "In our tests near 300 K, some in PBEsol, crystals that were too anharmonic for this method or had imaginary modes came out at 0.3 to 4 times the measured value."}, "notes": ["The crystal is taken as perfectly ordered, and any mixing of its elements on one kind of site, as in a solid solution, would usually lower the conductivity, and greatly if their masses differ widely.", "An element's sites are numbered in the order in which the structure lists them.", "Wavevectors q are in the reciprocal axes of the conventional cell.", "The values leave out spin–orbit coupling."], "caution": "Some of these results are doubtful; see the notes after them.", "structure": {"cell": {"a": 6.276, "c": 9.276}, "sites": [["Ba", "1a", 0, 0, 0], ["Sn", "1b", 0, 0, 0.5], ["P", "2d", "1/3", "2/3", 0.252], ["Se", "2d", "1/3", "2/3", 0.0204], ["Se", "6g", 0.0174, 0.3478, 0.6835]], "relaxed_in": "r²SCAN+rVV10", "starting_structure": "a calculated one from the Alexandria database"}, "values": {"conductivity_W_per_m_K": null}, "ground_state": {"method": "r²SCAN+rVV10", "program": "dft", "energy_above_hull_meV_per_atom": 84, "magnetic_order": "none"}, "notes_on_the_results": {"notes": ["The conductivity isn't settled, since at 600 K the calculated widths of its phonons are on average 14.4% of their frequencies, and we trust this perturbation theory only up to 8%. Without four-phonon scattering, whose calculated rates are unsure once they are so high, the mean width would be 9.1%. The fitted force constants give no imaginary phonon.", "The solution itself came to 0.35 W/(m K), as a mean over directions. That and the figures below may be far off, and count as no values. In our tests, crystals that were too anharmonic mostly came out at 0.4 to 0.9 times their measured conductivities, but CuI at 4 times. The force constants were fitted to the forces in 118 randomly displaced supercells, with Born charges found by perturbation theory with r²SCAN.", "By direction, the solution came to 0.36 W/(m K) in the plane of a and b, and 0.31 along c.", "The heat capacity is 1.54 MJ/(m³ K). In displacements as large as classical thermal motion's, the cubic forces are 28% of the harmonic ones. The strongest bonds set that figure, which says little of a loosely held atom. Over all the modes, most of which carry little heat, the phonons' widths are on average 14.4% of their frequencies, and would be 9.1% without four-phonon scattering. Four-phonon collisions make 25% of the scattering of those that carry the heat.", "Half of the heat is carried by phonons below 32 cm⁻¹, and nine tenths below 167, in a spectrum that reaches 460 and whose widest gap runs from 228 to 379. Half is carried by free paths of over 1.4 nm, in modes that hold 1.1% of the heat capacity. Half is carried by phonons that are faster than 1.5 km/s, and half by those that live longer than 1.0 ps. These medians follow whichever modes still carry the heat, so more scattering can raise them.", "By frequency, in steps of 25 cm⁻¹ from zero, the shares of the heat are 38, 27, 9, 4, 5, 3, 5, 4, 0 and 0%, with 5% above 250. By branch, counted from the lowest at each wavevector, the first 6 carry 19, 22, 18, 3, 4 and 1%, and the other 30 together 33%.", "These are the 8 modes with the largest shares of the heat on this mesh of 847 wavevectors, each with its number of equivalent wavevectors, its frequency, speed and lifetime, and their joint share: branch 3 at q = (1/11, 0, 0), ×6, 21 cm⁻¹, 3.5 km/s, 5.3 ps, 8.1%; branch 2 at q = (1/11, 0, 0), ×6, 13 cm⁻¹, 2.3 km/s, 7.0 ps, 4.5%; branch 1 at q = (1/11, 0, 0), ×6, 10 cm⁻¹, 1.8 km/s, 8.0 ps, 3.3%; branch 3 at q = (0, 0, 1/7), ×2, 18 cm⁻¹, 3.4 km/s, 6.4 ps, 3.0%; branch 2 at q = (0, 1/11, 1/7), ×6, 17 cm⁻¹, 2.2 km/s, 4.8 ps, 2.4%; branch 1 at q = (0, 1/11, 1/7), ×6, 16 cm⁻¹, 2.1 km/s, 4.8 ps, 2.3%; branch 2 at q = (1/11, 0, 1/7), ×6, 16 cm⁻¹, 2.1 km/s, 4.9 ps, 2.2%; branch 3 at q = (1/11, 0, 1/7), ×6, 26 cm⁻¹, 3.2 km/s, 1.9 ps, 2.0%. The modes nearest Γ also stand for the longer waves that the mesh misses, so their shares, and those of the lowest frequencies, depend on the mesh. The four-phonon rates are sampled at random, so the lifetime and share of a mode that is scattered mostly that way can be far off.", "It would be 18% higher without four-phonon scattering, the same with one isotope of each element, and the same by relaxation times. Tunnelling between modes gives 60% of it, or 0.21 W/(m K), which is left out of the shares of the heat above. Our own correction for the longest sound waves, which phono3py's mesh samples poorly, gives 5% of the conductivity. In grains of 100 nm, whose walls scatter every phonon, it is 0.34 W/(m K), or 97% as much. That includes 0.21 W/(m K) of tunnelling, which was calculated again with the walls' scattering added to the modes' widths. Of the heat in those grains, tunnelling aside, half is carried below 35 cm⁻¹ and nine tenths below 169, and the lowest three branches carry 56%. With tunnelling, the conductivity within such a grain is 0.36 W/(m K) along a, 0.36 along b and 0.30 along c. Tunnelling isn't calculated again for the mean values without four-phonon scattering and with one isotope of each element, but is held at 0.21 W/(m K).", "By the fitted force constants, the lowest optical mode at Γ is 31 cm⁻¹, with 80% of its kinetic energy on Se (60% on Se2 and 19% on Se1) and 13% on Ba; and the lowest mode of the waves that double the cell, at A, is 30 cm⁻¹, moving the atoms mostly perpendicular to c, with 57% of its kinetic energy on Se (30% on Se1 and 27% on Se2) and 40% on Ba. Under 40 cm⁻¹ the fit can be off by tens of cm⁻¹, and can hide a weak instability. A mode can be low because its atoms are heavy, so these shares needn't show which atom is held most loosely.", "At 600 K its phonons are strongly damped. Heat then also shifts their frequencies, which is left out, and can change the value by a third or more.", "A separate calculation of its harmonic spectrum, by frozen waves, found no imaginary mode at its own wavevectors.", "The remaining notes are on the crystal's structure and ground state.", "In r²SCAN+rVV10, a gap as narrow as this crystal's is often half the real one, or less."]}, "run_times": {"this_property": ["Drawing of randomly displaced supercells: 1 s on 4 vCPUs (Intel Xeon).", "r²SCAN+rVV10 single point, 122 runs: from 12 s (36 atoms, 3×3×3 k-mesh) to 1.9 min (60 atoms, 18 k-points) on 16 vCPUs, summing to 74 min.", "r²SCAN DFPT permittivity and Born charges with their ground state (12 atoms, 150 k-points, further k-points of its own for the field's response): 82 s on 16 vCPUs (AMD EPYC).", "phono3py and FourPhonon, phonon Boltzmann transport with three-phonon scattering and randomly sampled four-phonon processes, after a fit of force constants to given forces (12 atoms, 847 three-phonon q-points): 4.5 min on 16 vCPUs (AMD EPYC).", "Together these used 21 vCPU-hours."]}}